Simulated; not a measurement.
{"formula": "Cu4Sn7S16", "space_group": "R3m", "property": "orbital make-up of the electronic states", "method": {"name": "r²SCAN, with Löwdin's projections of the states", "program": "our DFT code", "known_error": "In our tests on 61 crystals, our DFT code and VASP agreed within 0.05 eV on a centre and 1 point on a share nine times in ten, but another choice of orbitals often changes a share by 10 to 60% of itself, and typically moves a centre by 0.1 eV, or by 0.3 for an early metal's d and 0.7 for a metal's p."}, "notes": ["Our DFT code projects the states on free atoms' orbitals, made orthogonal by Löwdin's method, and our own script averages over energy, so counts and shares are approximate.", "A shell's centre is the mean energy of the middle 80% of its filled states, over all its element's atoms, and its marks are the means around their 10% and 90% points. Its count includes its share of the bonds, so a formally empty shell has one too.", "Energies are from the valence-band top, and states are counted down to −12 eV, or −17 for Sn 5s, Sn 5p and S 3p. A shell may have gaps between its marks, so its centre is a mean and needn't be a level. Weight in a distant band can pull a mark far out, and the centre too.", "The shares of the highest filled and the lowest empty state are means over any states that are degenerate with them. Those within 0.3 eV can differ, since a flatter band nearby can outweigh that state.", "The rest of the states lies in shells that aren't named, such as most elements' outer s, or in no orbital, as between the atoms. Most metals' empty p shells aren't projected on, so their neighbours' counts and shares take in part of that weight.", "These states are calculated without spin–orbit coupling, which would split Sn 5p.", "The remaining notes are on the crystal's structure and ground state.", "r²SCAN puts Cu's and Ag's filled d levels too high, so such a compound's gap is typically 0.6 to 1.1 eV too narrow, and can close."], "caution": "The crystal's structure or ground state is in some doubt; see the notes after the results.", "values": {"filled_shells": {"Cu 3d": {"electrons_per_atom": 9.7, "centre_eV": -2.08, "lower_mark_eV": -3.9, "upper_mark_eV": -1.0}, "Sn 5s": {"electrons_per_atom": 1.2, "centre_eV": -8.92, "lower_mark_eV": -14.9, "upper_mark_eV": -5.2}, "Sn 5p": {"electrons_per_atom": 2.0, "centre_eV": null, "lower_mark_eV": null, "upper_mark_eV": -3.1}, "S 3p": {"electrons_per_atom": 4.6, "centre_eV": -3.76, "lower_mark_eV": -6.7, "upper_mark_eV": -1.6}}, "shares_within_0.3_eV_of_the_valence_band_top_percent": {"Cu 3d": 51, "S 3p": 41, "Sn 5s": 3, "Sn 5p": 1, "the rest": 4}, "shares_within_0.3_eV_of_the_conduction_band_bottom_percent": {"S 3p": 48, "Sn 5s": 28, "Cu 3d": 14, "Sn 5p": 2, "the rest": 9}, "shares_of_the_highest_filled_state_percent": {"Cu 3d": 52, "S 3p": 44, "Sn 5p": 1, "the rest": 3}, "shares_of_the_lowest_empty_state_percent": {"S 3p": 43, "Sn 5s": 36, "Cu 3d": 5, "the rest": 16}}, "structure": {"cell": {"a": 7.382, "c": 36.37}, "sites": [["Cu", "3a", 0, 0, 0], ["Cu", "3a", 0, 0, 0.1076], ["Cu", "3a", 0, 0, 0.295], ["Cu", "3a", 0, 0, 0.5875], ["Sn", "3a", 0, 0, 0.7981], ["Sn", "9b", 0.1634, 0.8366, 0.3776], ["Sn", "9b", 0.1659, 0.8341, 0.8799], ["S", "3a", 0, 0, 0.1713], ["S", "3a", 0, 0, 0.4191], ["S", "3a", 0, 0, 0.6725], ["S", "3a", 0, 0, 0.9207], ["S", "9b", 0.159, 0.841, 0.2533], ["S", "9b", 0.1616, 0.8384, 0.7538], ["S", "9b", 0.171, 0.829, 0.5049], ["S", "9b", 0.1736, 0.8264, 0.0038]], "relaxed_in": "r²SCAN", "starting_structure": "a calculated one from the Materials Project"}, "ground_state": {"method": "r²SCAN", "program": "our DFT code", "energy_above_hull_meV_per_atom": 13, "magnetic_order": "none"}, "notes_on_the_results": {"notes": ["Part of Sn 5p lies far down, among the s bands, which pull its lower mark down to −14.2 eV, and can pull its centre too, which comes out at −7.14 eV, so neither is given as a value.", "The remaining notes are on the crystal's structure and ground state.", "The ground state's band edges weren't searched for again with spin–orbit coupling, so its gap with that may be too wide."]}, "run_times": {"this_property": ["Our DFT code, r²SCAN single point with density of states (27 atoms, 6×6×6 k-mesh, 9×9×9 k-mesh for the density of states): 2.4 min on 16 vCPUs (AMD EPYC)."]}}